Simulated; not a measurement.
{"formula": "KCaReH9", "space_group": "Pnma", "property": "relaxed structure and formation energy", "method": {"name": "r²SCAN", "program": "dft", "known_error": "On compounds other than oxides and halides in our tests, it missed measured formation enthalpies by 0.06 eV per atom and volumes by 1.6% on average. Its competing phases and elements may have used any of our builds. Put on one zero, their energies agreed within 0.13 meV per atom in nine of ten, but about one magnetic run in fifty ended in another state."}, "notes": ["A learned potential took the relaxation's first steps, and DFT finished it. No distortion of lower symmetry was looked for, except any that an order of spins or orbitals brings, so the crystal may be unstable against one.", "The values with spin–orbit coupling rest on a further run, with no atom moved. All the others leave it out.", "The hull is built from a list of measured and predicted phases of these elements, in the same method. Most of those were relaxed by a learned potential and then loosely by DFT, which in a few left the potential's cell as it was.", "In our tests the cohesive energies of 22 transition metals missed by 0.4 eV per atom on average, and a compound carries its elements' errors in proportion.", "The states at the Fermi level are averaged over about 0.1 eV.", "The formation energy leaves out zero-point energy, which matters with so much hydrogen.", "A label such as H1 counts that element's sites, in the structure's order.", "The formation energy is relative to bcc K, fcc Ca, hcp Re and H₂ molecules.", "Our list of phases has no other structure of this formula, so none was compared."], "structure": {"cell": {"a": 9.3, "b": 5.081, "c": 9.989}, "sites": [["K", "4c", 0.0285, 0.25, 0.1542], ["Ca", "4c", 0.1231, 0.25, 0.5705], ["Re", "4c", 0.2731, 0.25, 0.8653], ["H", "4c", 0.0949, 0.25, 0.8489], ["H", "4c", 0.3774, 0.25, 0.0245], ["H", "4c", 0.3659, 0.25, 0.7198], ["H", "8d", 0.0914, 0.5052, 0.3703], ["H", "8d", 0.1994, 0.0243, 0.9729], ["H", "8d", 0.2177, -0.0007, 0.7656]], "relaxed_in": "r²SCAN", "before_relaxation": {"source": "a guess, made by putting other elements into another crystal's structure, and relaxing or resizing it with learned potentials", "space_group": "Pnma", "cell": {"a": 9.066, "b": 5.334, "c": 9.921}, "sites": [["K", "4c", 0.024, 0.25, 0.1636], ["Ca", "4c", 0.1392, 0.25, 0.5749], ["Re", "4c", 0.2775, 0.25, 0.8815], ["H", "4c", 0.0921, 0.25, 0.8703], ["H", "4c", 0.3535, 0.25, 0.041], ["H", "4c", 0.3821, 0.25, 0.7398], ["H", "8d", 0.0896, 0.5207, 0.3859], ["H", "8d", 0.1937, 0.0252, 0.9776], ["H", "8d", 0.2198, 0.0279, 0.7704]]}}, "values": {"formation_energy_eV_per_atom": -0.308, "energy_above_hull_meV_per_atom": 52, "cohesive_energy_eV_per_atom": 2.93, "band_gap_eV": 0.0, "states_at_fermi_level_per_eV_per_atom": 0.12, "unenhanced_sommerfeld_coefficient_mJ_per_K2_per_mol_of_atoms": 0.29, "density_g_per_cm3": 3.86, "volume_Å3_per_atom": 9.83, "magnetic_order": "none", "formation_energy_with_spin_orbit_eV_per_atom": -0.301, "band_gap_with_spin_orbit_eV": 0.0, "states_at_fermi_level_with_spin_orbit_per_eV_per_atom": 0.12, "dimensions_of_bonding": 3, "is_polar": false, "nearest_neighbours_Å": {"Re–H": 1.67, "Ca–H": 2.37, "K–H": 2.58}, "neighbours": {"K": "15 H at 2.58 to 3.11 Å", "Ca": "13 H at 2.37 to 2.79 Å", "Re": "9 H at 1.67 to 1.86 Å", "H1": "1 Re at 1.67 Å, 3 K (2 at 2.79 and 1 at 3.11 Å) and 1 Ca at 2.79 Å", "H2": "1 Re at 1.86 Å and 3 Ca (1 at 2.47 and 2 at 2.58 Å)", "H3 and H6": "1 Re at 1.69 to 1.70 Å, 1 Ca at 2.49 to 2.71 Å and 2 K at 2.74 to 2.90 Å", "H4": "1 Re at 1.77 Å, 2 Ca at 2.40 and 2.42 Å and 1 K at 2.58 Å", "H5": "1 Re at 1.71 Å, 1 Ca at 2.37 Å and 2 K at 2.67 and 2.84 Å"}, "shortest_distances_of_other_pairs_Å": {"Ca–Re": 3.26, "K–Re": 3.67, "Ca–Ca": 3.7, "K–Ca": 4.0}, "lowest_mixture_of_other_formulas": [{"formula": "K2ReH9", "space_group": "P-62m", "share_of_atoms": 0.5, "formation_energy_eV_per_atom": -0.326, "structure_is_from": "the Materials Project"}, {"formula": "CaReH9", "space_group": "P6_3/mmc", "share_of_atoms": 0.327, "formation_energy_eV_per_atom": -0.27, "structure_is_by_analogy": true}, {"formula": "CaH2", "space_group": "Pnma", "share_of_atoms": 0.161, "formation_energy_eV_per_atom": -0.673, "structure_is_from": "the Materials Project"}, {"formula": "Re", "share_of_atoms": 0.012}], "energy_above_that_mixture_meV_per_atom": 52}, "notes_on_the_results": {"notes": ["Through its 13 H, Ca shares faces with 2 Ca and 4 Re, and corners with 2 Ca. Through its 9 H, Re shares faces with 4 Ca. That count leaves out K.", "The relaxed crystal is itself among the listed phases, one built by analogy with a form of KNaReH₉.", "No lower state came from starting with parallel or opposed spins. The first, coarse run had moments, which died in the relaxation.", "Its Fermi level lies about 0.6 eV above a gap of about 4.3 eV, with 4 electrons between them for every 48 atoms."]}, "run_times": {"relaxation_and_ground_state": ["The learned potential PET-MAD, first guess at the structure, which DFT may not use (48 atoms): 20 s on 4 vCPUs (AMD EPYC).", "r²SCAN single point, 10 runs: from 5 s (48 atoms, 72 k-points, light settings) to 52 s (96 atoms, 36 k-points, spin-polarised, light settings) on 16 vCPUs, summing to 3.4 min.", "r²SCAN relaxation, 2 runs (48 atoms, 90 k-points, spin-polarised, 14 steps): 1.8 to 1.9 min each on 16 vCPUs (Intel Xeon).", "r²SCAN single point with band energies (48 atoms, 108 k-points, bands at 120 k-points): 17 s on 16 vCPUs (AMD EPYC).", "r²SCAN single point with density of states (48 atoms, 54 k-points, 432-point k-mesh for the density of states): 20 s on 16 vCPUs (Intel Xeon).", "r²SCAN+SOC single point with density of states (48 atoms, 54 k-points, 432-point k-mesh for the density of states): 2.1 min on 16 vCPUs (Intel Xeon).", "Together these used 2.6 vCPU-hours."]}}